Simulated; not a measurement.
{"formula": "VPt2Zn", "space_group": "P4/mmm", "property": "magnetic ground state among collinear orders", "method": {"name": "r²SCAN", "program": "dft", "known_error": "On metals of V to Ni other than oxides and halides in our tests, it told rightly whether a magnet has a net moment or is an antiferromagnet in 82 of 96, made strong magnets' net moments 14% too large on average, and gave moments to 13 of 22 that have no magnetic order. Its competing phases and elements may have used one too. Put on one zero, their energies agreed within 0.13 meV per atom in nine of ten, but about one magnetic run in fifty ended in another state."}, "notes": ["The moments are spins alone, and a site's is that within a sphere whose radius is about 0.4 of its atom's shortest bond.", "The values with spin–orbit coupling rest on a further run, with no atom moved and the spins started along c. All the others leave it out.", "Plain r²SCAN's moments in the antiferromagnetic metals that we tested were about right where the measured ones are large, but 1 to 2 μB too high where those are about 2 μB or less. Plain r²SCAN also gives moments, small or large, to many metals that have no magnetic order."], "caution": "Some of these results are doubtful; see the notes after them.", "values": {"magnetic_order": "antiferromagnetic", "kind_of_order_is_decided_in_this_method": true, "net_moment_μB_per_formula_unit": 0.0, "site_moments_μB": {"V": [1.53, -1.53]}, "with_spin_orbit": {"sizes_of_spin_moments_μB": {"V": 1.52}}, "without_it_on_the_same_k_points": {"sizes_of_spin_moments_μB": {"V": 1.55}}, "list_of_orders": [{"order": "the ground state's order (spins opposed in half of the V–V pairs at 2.76 Å and all at 7.41 Å)", "energy_meV_per_magnetic_atom": -90}, {"order": "spins opposed in half of the V–V pairs at 2.76 Å and none at 7.41 Å", "energy_meV_per_magnetic_atom": -87}, {"order": "spins opposed in half of the V–V pairs at 2.76 Å and half at 7.41 Å", "energy_meV_per_magnetic_atom": -85}, {"order": "spins opposed in all of the V–V pairs at 2.76 Å and all at 7.41 Å (1.2 μB on V)", "energy_meV_per_magnetic_atom": -64}, {"order": "no moments", "energy_meV_per_magnetic_atom": 0}]}, "structure": {"cell": {"a": 2.793, "c": 7.332}, "sites": [["V", "1a", 0, 0, 0], ["Pt", "2h", 0.5, 0.5, 0.2513], ["Zn", "1b", 0, 0, 0.5]], "relaxed_in": "r²SCAN", "starting_structure": "a calculated one from the Alexandria database"}, "ground_state": {"method": "r²SCAN", "program": "dft", "energy_above_hull_meV_per_atom": 0}, "notes_on_the_results": {"notes": ["By their coarse meshes of k-points, the list's energies can be several meV off.", "Spins are opposed in half of the V–V pairs at 2.79 Å and in all at 3.95 Å. The spins form alternating (101) layers, 2.6 Å apart. Only some starts reach its moments, and DFT often gives such a metal moments that the real one lacks, so this one's may not be real.", "This is the lowest state found from ten collinear starts. The list's distances and energies, per V, are from rougher runs with fewer k-points, on the structure relaxed from parallel spins. With the two compared states relaxed and with the full k-points, this state lies 118 meV per V below the state without moments. The list leaves out further states, from −62 up.", "In its magnetic order, a distortion strains the crystal by up to 0.4%, which is averaged out in the structure that is given."]}}